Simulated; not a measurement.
{"formula": "Sr3CaRu2O9", "space_group": "P2_1/c", "property": "effective masses", "method": {"name": "r²SCAN without spin–orbit coupling or phonons, as the bare bands' conductivity masses, averaged over each edge's carriers at 300 K", "program": "The DFT code and BoltzTraP2 26.3.1", "known_error": "We have no test on magnets or on bands as narrow as its electrons' and holes', whose masses depend strongly on the functional, and whose real carriers often hop as small polarons."}, "notes": ["A carrier's mass is the harmonic mean over directions.", "The distance to the next band is the least at one k-point, among the states within 0.1 eV of the edge.", "The moments are held in their order, which a real crystal may have lost at 300 K. Another order, even of nearly the same energy, can halve or double a heavy mass.", "Coordinates of k are in the reciprocal axes of the conventional cell.", "The remaining notes are on the crystal's structure and ground state.", "r²SCAN can choose the wrong magnetic order, or give one to a crystal that really has none."], "caution": "Some of these results are doubtful; see the notes after them.", "values": {"electron_mass_mₑ": 3.7, "electron_masses_by_direction_mₑ": {"along b": 2.4, "at 5° from the normal to the ab plane": 3.3, "at 5° from a": 11}, "electron_density_of_states_mass_mₑ": 5.1, "effective_density_of_conduction_states_at_300_K_per_cm3": 2.9e+20, "conduction_bottom_at": "Γ", "distance_to_the_next_conduction_band_of_its_spin_eV": 0.0, "hole_mass_mₑ": 5.1, "hole_masses_by_direction_mₑ": {"along b": 3.7, "along c": 3.8, "along a": 17}, "hole_density_of_states_mass_mₑ": 7.2, "effective_density_of_valence_states_at_300_K_per_cm3": 4.9e+20, "valence_top_at": "zone-boundary point k = (0, 0.5, 0.5)", "distance_to_the_next_valence_band_of_its_spin_eV": 0.0}, "structure": {"cell": {"a": 14.018, "b": 5.702, "c": 9.85, "beta": 89.99}, "sites": [["Sr", "4e", 0.0834, 0.0298, 0.6669], ["Sr", "4e", 0.2517, 0.5323, 0.4943], ["Sr", "4e", 0.4124, 0.0297, 0.3326], ["Ca", "2a", 0, 0, 0], ["Ca", "2b", 0.5, 0, 0], ["Ru", "4e", 0.169, 0.5017, 0.8299], ["Ru", "4e", 0.3303, 0.0029, 0.6632], ["O", "4e", 0.0714, 0.1969, 0.3972], ["O", "4e", 0.094, 0.7332, 0.3744], ["O", "4e", 0.115, 0.0132, 0.1554], ["O", "4e", 0.2281, 0.5112, 0.0188], ["O", "4e", 0.25, 0.218, 0.7816], ["O", "4e", 0.2719, 0.719, 0.7591], ["O", "4e", 0.3833, 0.2331, 0.0765], ["O", "4e", 0.4053, 0.6992, 0.0547], ["O", "4e", 0.4276, 0.011, 0.797]], "relaxed_in": "r²SCAN", "starting_structure": "a measured one from the Crystallography Open Database"}, "ground_state": {"method": "r²SCAN", "program": "dft", "energy_above_hull_meV_per_atom": 0, "magnetic_order": "antiferromagnetic"}, "notes_on_the_results": {"notes": ["Two bands of one spin meet at the valence top.", "The gap of these bands, 1.30 eV, is well under HSE06's, 2.61, so their edges may be other states than the real ones, or have other shapes.", "The remaining notes are on the crystal's structure and ground state.", "Without a U, the gap in r²SCAN of a compound with moments on an open d shell can be several times too narrow.", "The ground state leaves out spin–orbit coupling, which is strong on Ru, and can change or remove the moments, and with them the order and any gap."]}, "run_times": {"this_property": ["r²SCAN single point with band energies, 10 runs (60 atoms, 48 k-points, spin-polarised): from 62 s (bands at 1 k-point) to 8.7 min (bands at 173 k-points) on 16 vCPUs (AMD EPYC), summing to 57 min.", "BoltzTraP2, band interpolation and Boltzmann transport (60 atoms, 48 bands, 445 irreducible k-points): 25 s on 4 vCPUs (AMD EPYC).", "Together these used 15 vCPU-hours."]}}